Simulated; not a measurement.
{"formula": "In2HfF6", "space_group": "C2/m", "property": "orbital make-up of the electronic states", "method": {"name": "r²SCAN+rVV10, with Löwdin's projections of the states", "program": "our DFT code", "known_error": "In our tests on 61 crystals, our DFT code and VASP agreed within 0.05 eV on a centre and 1 point on a share nine times in ten, but another choice of orbitals often changes a share by 10 to 60% of itself, and typically moves a centre by 0.1 eV, or by 0.3 for an early metal's d and 0.7 for a metal's p."}, "notes": ["Our DFT code projects the states on free atoms' orbitals, made orthogonal by Löwdin's method, and our own script averages over energy, so counts and shares are approximate.", "A shell's centre is the mean energy of the middle 80% of its filled states, over all its element's atoms, and its marks are the means around their 10% and 90% points. Its count includes its share of the bonds, so a formally empty shell has one too.", "What a shell has below the lowest energy that is counted, as in the 2s bands of N, O and F, is left out, so its count can be short.", "Energies are from the valence-band top, and states are counted down to −12 eV, or −17 for In 5s. A shell may have gaps between its marks, so its centre is a mean and needn't be a level. Weight in a distant band can pull a mark far out, and the centre too.", "The shares of the highest filled and the lowest empty state are means over any states that are degenerate with them. Those within 0.3 eV can differ, since a flatter band nearby can outweigh that state.", "The rest of the states lies in shells that aren't named, such as most elements' outer s, or in no orbital, as between the atoms. Most metals' empty p shells aren't projected on, so their neighbours' counts and shares take in part of that weight.", "These states are calculated without spin–orbit coupling, which would split Hf 5d and In 5p.", "The remaining notes are on the crystal's structure and ground state.", "The gap of a halide in r²SCAN+rVV10 is typically 25 to 35% too narrow, by our tests."], "values": {"filled_shells": {"In 5s": {"electrons_per_atom": 1.7, "centre_eV": -1.91, "lower_mark_eV": -6.5, "upper_mark_eV": -0.4}, "In 5p": {"electrons_per_atom": 0.6, "centre_eV": -3.92, "lower_mark_eV": -6.7, "upper_mark_eV": -0.6}, "Hf 5d": {"electrons_per_atom": 1.5, "centre_eV": -6.13, "lower_mark_eV": -7.0, "upper_mark_eV": -5.0}, "F 2p": {"electrons_per_atom": 5.5, "centre_eV": -5.15, "lower_mark_eV": -6.6, "upper_mark_eV": -4.2}}, "shares_within_0.3_eV_of_the_valence_band_top_percent": {"In 5s": 76, "F 2p": 13, "In 5p": 7, "Hf 5d": 1, "the rest": 2}, "shares_within_0.3_eV_of_the_conduction_band_bottom_percent": {"In 5p": 83, "F 2p": 5, "In 5s": 5, "Hf 5d": 1, "the rest": 6}, "shares_of_the_highest_filled_state_percent": {"In 5s": 79, "F 2p": 15, "In 5p": 6, "the rest": 1}, "shares_of_the_lowest_empty_state_percent": {"In 5p": 82, "F 2p": 8, "In 5s": 4, "Hf 5d": 1, "the rest": 6}}, "structure": {"cell": {"a": 6.746, "b": 7.522, "c": 6.803, "beta": 109.48}, "sites": [["In", "4i", 0.3589, 0, 0.6681], ["Hf", "2a", 0, 0, 0], ["F", "4i", 0.3079, 0, 0.0276], ["F", "8j", 0.0498, 0.1858, 0.2201]], "relaxed_in": "r²SCAN+rVV10", "starting_structure": "a calculated one from the Alexandria database"}, "ground_state": {"method": "r²SCAN+rVV10", "program": "our DFT code", "energy_above_hull_meV_per_atom": 63, "magnetic_order": "none"}, "run_times": {"this_property": ["Our DFT code, r²SCAN+rVV10 single point with density of states (9 atoms, 100 k-points, 1,296-point k-mesh for the density of states): 20 s on 16 vCPUs (AMD EPYC)."]}}